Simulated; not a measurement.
{"series": "The residual resistivity of TaC (rock salt) with Cl on sites of C", "what_changes": "their number", "about": "These values are gathered from the members' own records, and the series may have further members that aren't given here. A pair of members is compared in the methods that have both. The methods disagree on it if two put it in opposite orders, each by more than any stated margin, and it's otherwise too close to tell if one is within that margin. Signs are counted likewise. A percentage is null where the mean size is within the margin. Agreement between methods doesn't show that they're right.", "quantities": [{"quantity": "the residual resistivity, in µΩ·cm", "methods_and_checks": ["The Kubo–Greenwood formula on plane-wave DFT in VASP, with our own extrapolation from an added scattering rate η to none, in three random supercells of about 200 sites, with their atoms at rest after relaxations by a learned potential and then PBEsol. The cells' scatter leaves a value unsure by several per cent or more, in all the methods alike, so close members' order is unsure. We didn't calculate whether a crystal would hold so much disorder. We compared about 680 of our results with about 3 defects for each 100 sites, in PBEsol, with the dilute limit by another method and program, which they needn't match exactly. In hosts with ample carriers, about 530 defects with no spin gave a median of 0.99 times that limit, with four fifths between 0.78 and 1.22 times, and all between 0.3 and 2.5. Another 70 weak scatterers, whose limit is under 5 µΩ·cm, gave 0.8 to 2.3 times, and 34 that were run with spin 0.2 to 1.9. In semimetals and other hosts with few carriers, 46 gave 0.1 to 3.3 times. That leaves out the cases that we call unresolved and ten whose guests lay in another place, and no larger amount was compared. The functionals share these errors, so their spread is no bound on them. This method narrowly passed its lab check on crystals. r²SCAN (or PBEsol, for three with moments) was off by a factor of 1.32 on average, where our limit for passing is 1.35, against the measured residual resistivities of 21 crystals with 2 to 26% of vacancies or solutes. It gave 0.6 to 1.3 times the measured value, but 3.5 times for one nitride whose perfect crystal is unstable. It put in the right order all ten pairs that differ only in amount, and whose measured values differ by over 20%. None had interstitials or exchanged atoms, and none was of NiAl, TiN, Ru, Mo, Rh or Ir."], "members": [{"member": "2.9 for each 100 of all its sites, which is 6% of its C sites", "r²SCAN": 43.6, "PBEsol": 43.0, "LDA": 43.2}, {"member": "5.8 for each 100 of all its sites, which is 12% of its C sites", "r²SCAN": 76.6, "PBEsol": 75.3, "LDA": 75.6}, {"member": "12.0 for each 100 of all its sites, which is 24% of its C sites", "note": "In the relaxation up to 27% of a cell's atoms on sites moved by over 0.6 Å, so the lattice has partly rebuilt itself, and the name says only how it began. A cell changed its shape by 10%, which a film's surroundings might not allow. A relaxation stopped early, with forces of up to 0.18 eV/Å and pressures of up to 0.2 GPa.", "r²SCAN": 149.0, "PBEsol": 142.0, "LDA": 142.0}], "agreement": {"margin": 2.0, "all methods": {"on_each_member's_sign": {"agree": 3, "disagree": 0}, "on_each_pair's_order": {"agree": 3, "disagree": 0}}, "PBEsol against r²SCAN": {"on_each_member's_sign": {"agree": 3, "disagree": 0}, "on_each_pair's_order": {"agree": 3, "disagree": 0}, "mean_difference": -2.97, "mean_absolute_difference_as_percent_of_the_mean_size": 3.3, "mean_absolute_difference_in_changes_between_members_as_percent_of_their_mean_size": 6.1}, "LDA against r²SCAN": {"on_each_member's_sign": {"agree": 3, "disagree": 0}, "on_each_pair's_order": {"agree": 3, "disagree": 0}, "mean_difference": -2.8, "mean_absolute_difference_as_percent_of_the_mean_size": 3.1, "mean_absolute_difference_in_changes_between_members_as_percent_of_their_mean_size": 6.3}}}]}